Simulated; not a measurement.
{"formula": "Ca6IrPt", "space_group": "P-31c", "property": "Bader charges", "method": {"name": "r²SCAN, with Bader's analysis of the density", "program": "our DFT code", "known_error": "In our tests on over 100 crystals, our DFT code's and VASP's mean charges of an element differed by 0.01 e in the median, and by about 0.3 e at most, in perchlorates, where our DFT code's match a calculation with all the electrons."}, "notes": ["A Bader charge is not an oxidation state: in a salt it's usually smaller, and in an alloy it also counts how the atoms share the space.", "Our own script averages the atoms' charges, and gives any maximum of the density on a bond between two like atoms of a non-metal or metalloid to those atoms.", "Electrons between the atoms, as in an electride, count as an atom's unless the density has a maximum there.", "The values leave out spin–orbit coupling."], "structure": {"cell": {"a": 6.852, "c": 13.388}, "sites": [["Ca", "12i", 0.0071, 0.3305, 0.1225], ["Ir", "2b", 0, 0, 0], ["Pt", "2c", "1/3", "2/3", 0.25]], "relaxed_in": "r²SCAN", "starting_structure": "a calculated one from the Alexandria database"}, "values": {"mean_charges_e": {"Ca": 1.1, "Ir": -3.57, "Pt": -3.03}, "mean_basin_volumes_Å3": {"Ca": 22.8, "Ir": 70.8, "Pt": 64.9}}, "ground_state": {"method": "r²SCAN", "program": "our DFT code", "energy_above_hull_meV_per_atom": 53, "magnetic_order": "none"}, "run_times": {"this_property": ["Our DFT code, r²SCAN single point with Bader charges (16 atoms, 256 k-points): 38 s on 16 vCPUs (Intel Xeon)."]}}